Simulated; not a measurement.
{"formula": "AgInTe2", "space_group": "I-42d", "property": "the gap, split-off energies, and Rashba and valley splittings of an insulator", "method": {"name": "a study of the band edges with spin–orbit coupling, starting from the crystal as relaxed in r²SCAN+rVV10", "program": "dft", "settings": {"functional": "r2SCAN"}, "run_in": "r²SCAN with spin–orbit coupling", "as_run": ["The DFT code calculated the crystal again in r²SCAN with spin–orbit coupling, self-consistently and with no atom moved."], "in_general": "The DFT code finds the band edges self-consistently with spin–orbit coupling, on the ground state's structure. A Rashba or other linear coefficient is half the slope at which the spins' branches part, from where time reversal joins them. In r²SCAN, split-off energies lie typically 5% under the measurements in Carrier and Wei (arXiv:cond-mat/0403409). One giant Rashba splitting matches Sakano's photoemission (arXiv:1205.3005). The gaps are too narrow. The DFT code gives the levels and spins. Our own scripts take their differences and slopes, and take the crystal field out of a split-off energy by Hopfield's model."}, "notes": ["The DFT code calculated the crystal again in r²SCAN with spin–orbit coupling, self-consistently and with no atom moved."], "structure": {"cell": {"a": 6.481, "c": 12.74}, "sites": [["Ag", "4a", 0, 0, 0], ["In", "4b", 0, 0, 0.5], ["Te", "8d", 0.2459, 0.25, 0.125]], "relaxed_in": "r²SCAN+rVV10", "starting_structure": "a measured one from the Crystallography Open Database"}, "values": {"band_gap_with_spin–orbit_coupling_in_r²SCAN_in_eV": 0.4, "split-off_energy_of_the_valence_edge_in_r²SCAN_in_eV": 0.648, "spin_splitting_at_the_valence_edge_in_r²SCAN_in_meV": 2, "linear_coefficient_of_the_valence_edge's_spin_splitting_in_r²SCAN_in_eV_Å": 0.23, "share_of_Rashba's_pattern_in_the_valence_edge's_spins_in_r²SCAN_in_%": 0, "share_of_the_valence_edge's_spins_on_one_axis_in_r²SCAN_in_%": 50, "overall_share_of_the_valence_edge's_spins_on_one_axis_in_r²SCAN_in_%": 50, "split-off_energy_of_the_conduction_edge_in_r²SCAN_in_eV": null, "spin_splitting_at_the_conduction_edge_in_r²SCAN_in_meV": 0, "linear_coefficient_of_the_conduction_edge's_spin_splitting_in_r²SCAN_in_eV_Å": 0.02, "share_of_Rashba's_pattern_in_the_conduction_edge's_spins_in_r²SCAN_in_%": 0, "share_of_the_conduction_edge's_spins_on_one_axis_in_r²SCAN_in_%": null, "overall_share_of_the_conduction_edge's_spins_on_one_axis_in_r²SCAN_in_%": null, "valley_splitting_of_the_valence_edge_in_r²SCAN_in_meV": 0}, "notes_on_the_results": {"notes": ["Band gap with the coupling: 0.40 eV, direct, at Γ, against 0.59 eV without it.", "Without the coupling, the valence edge at Γ has three levels within 99 meV. With it, the second pair of levels there lies 63 meV lower than the first, and the third 685 meV lower. That fits one threefold level which the crystal field has split, with a split-off energy of 648 meV, though the levels' orbitals weren't examined.", "Without the coupling, the conduction edge isn't a threefold level that lies clear of the other bands, so it gets no split-off energy.", "Spins at the valence edge: the band's two branches lie 2.3 meV apart. The edge lies 0.005 Å⁻¹ from Γ, where time reversal makes them meet, and under 1 meV higher than the band there. Near Γ they part by 2αk, with a linear coefficient α of 0.23 eV Å across [0 0 1] and next to nothing along it. The spins turn the opposite way to k as k goes round the point, in Dresselhaus's pattern. Their component along any one axis makes up at most 50% of their squared length, with each direction of k weighted by its splitting squared. By the same measure, Rashba's pattern makes up 0%.", "Spins at the conduction edge: the band's two branches lie within 1 meV of each other. Near Γ they have no splitting that is linear in k, or one with a coefficient under 0.05 eV Å."]}, "run_times": {"this_calculation": ["r²SCAN single point, 2 runs (8 atoms): 4 s (32 k-points) and 7 s (147 k-points) on 4 vCPUs (AMD EPYC).", "r²SCAN single point with band energies, 2 runs (8 atoms, 5×5×5 k-mesh): 19 s (bands at 3 k-points) and 52 s (bands at 61 k-points) on 4 vCPUs (Intel Xeon).", "r²SCAN+SOC single point with band energies (8 atoms, 75 k-points, with a search for the band edges over many further k-points): 2.3 min on 16 vCPUs (Intel Xeon).", "Together these used 42 vCPU-minutes."]}}